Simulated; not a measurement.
{"formula": "Sc2GeTe4", "space_group": "C2/m", "property": "surface energy and band edges", "of": {"face": "(4 0 -1)", "termination": "half a plane of Ge, with Te at 0.11 Å beneath it as cut"}, "method": {"name": "r²SCAN+rVV10 on a slab, with HSE06 for the band edges that are marked so", "program": "dft", "known_error": "In our tests on ten faces, ionisation energies were on average 0.4 eV off in HSE06 and 0.8 in r²SCAN, and up to 1.1 and 1.7 too low (MgO), and seven faces' affinities 0.3 and 0.4 eV off on average, and up to 0.9 and 1.2; the surface energy is untested."}, "notes": ["The cut leaves half of one plane on each side, and a face that ends in a whole plane can have very different values.", "The cut breaks 5.6 Ge–Te (2.97 to 2.99 Å) and 3.7 Sc–Te (2.94 Å) bonds per nm², for the two new faces together.", "The slab is bare and stoichiometric. A learned potential (PET-OMat) chose its cut and starting positions, from which r²SCAN+rVV10 relaxed it, with its middle held. A reconstruction may have been missed.", "The remaining notes are on the crystal's structure and ground state.", "With spin–orbit coupling a gap in r²SCAN+rVV10 is usually too narrow, so it needn't be nearer the real one than the gap without."], "caution": "The crystal's structure or ground state is in some doubt; see the notes after the results.", "values": {"surface_energy_J_per_m2": 0.37, "ionisation_energy_eV": 4.89, "electron_affinity_eV": 4.43, "ionisation_energy_hse06_eV": 4.97, "electron_affinity_hse06_eV": 4.18, "gap_at_face_eV": 0.46, "tensile_surface_stress_averaged_over_directions_N_per_m": 0.4, "outer_atoms_move_out_from_slab_middle_A": {"Ge": -0.33}}, "structure": {"cell": {"a": 15.418, "b": 4.139, "c": 7.21, "beta": 116.27}, "sites": [["Sc", "4i", 0.2596, 0, 0.2782], ["Ge", "2a", 0, 0, 0], ["Te", "4i", 0.1211, 0, 0.4554], ["Te", "4i", 0.3653, 0, 0.0242]], "relaxed_in": "r²SCAN+rVV10", "starting_structure": "a calculated one from the Alexandria database", "slab": {"atoms": 84, "thickness_A": 23.0, "surface_cell": {"a": 8.28, "b": 13.16, "gamma": 81.0}}}, "ground_state": {"method": "r²SCAN+rVV10", "program": "dft", "energy_above_hull_meV_per_atom": 52, "magnetic_order": "none"}, "notes_on_the_results": {"notes": ["The values leave out spin–orbit coupling, which takes the crystal's gap from 0.46 to 0.34 eV, and can move both band edges.", "The remaining notes are on the crystal's structure and ground state.", "In r²SCAN+rVV10, a gap as narrow as this crystal's is often half the real one, or less."]}, "run_times": {"this_property": ["The learned potential PET-OMat, first guess at the structure, which DFT may not use (7 atoms): 9 s on 4 vCPUs (Intel Xeon).", "The learned potential PET-OMat, screening and relaxations of candidate slabs, 3 runs (at most 128 atoms): from 38 s (1 face) to 2.0 min (15 faces) on 16 vCPUs (AMD EPYC), summing to 3.5 min.", "r²SCAN+rVV10 relaxation in a fixed cell (28 atoms, 12 k-points, cell with vacuum, 4 steps): 89 s on 4 vCPUs (Intel Xeon 6975P-C).", "r²SCAN+rVV10 relaxation in a fixed cell, 5 runs (cell with vacuum): from 27 s (21 atoms, 18 k-points, 6 steps) to 85 s (84 atoms, 6 k-points, 4 steps) on 16 vCPUs, summing to 4.1 min.", "r²SCAN+rVV10 single point, 2 runs (cell with vacuum): 22 s (21 atoms, 8 k-points) and 82 s (28 atoms, 16 k-points) on 4 vCPUs.", "r²SCAN+rVV10 single point, 6 runs (cell with vacuum): from 12 s (28 atoms, 6 k-points) to 89 s (84 atoms, 12 k-points) on 16 vCPUs (AMD EPYC), summing to 3.5 min.", "r²SCAN+rVV10 single point (56 atoms, 12 k-points, cell with vacuum): 4 s on one H100 GPU.", "r²SCAN+rVV10 single point, 3 runs: from 26 s (7 atoms, 168 k-points) to 47 s (14 atoms, 80 k-points) on 4 vCPUs (Intel Xeon), summing to 1.8 min.", "r²SCAN+rVV10 single point with band energies, 3 runs (cell with vacuum): from 31 s (28 atoms, 28 k-points, bands at 35 k-points) to 3.1 min (84 atoms, 12 k-points, bands at 17 k-points) on 16 vCPUs (AMD EPYC), summing to 4.7 min.", "r²SCAN+rVV10 single point with band energies, 2 runs (7 atoms, bands at 1 k-point): 10 s (80 k-points) and 11 s (108 k-points) on 4 vCPUs (AMD EPYC).", "HSE06 single point with band energies (7 atoms, 80 k-points, bands at 5 k-points): 29 s on 16 vCPUs (AMD EPYC).", "HSE06 single point, 3 runs (cell with vacuum): from 42 s (21 atoms, 8 k-points) to 3.2 min (56 atoms, 4 k-points) on 16 vCPUs (AMD EPYC), summing to 5.2 min.", "Together these used 6.1 vCPU-hours and 4 s of an H100.", "These runs were for 3 cuts of its faces together."]}}